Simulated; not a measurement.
{"formula": "MnCo2", "space_group": "Cmcm", "property": "relaxed structure and formation energy", "method": {"name": "r²SCAN", "program": "dft", "known_error": "On magnetic metals in our tests, it missed measured formation enthalpies by 0.08 eV per atom and volumes by 2% on average. Its competing phases and elements may have used any of our builds. Put on one zero, their energies agreed within 0.13 meV per atom in nine of ten, but about one magnetic run in fifty ended in another state."}, "notes": ["A learned potential took the relaxation's first steps, and DFT finished it. No distortion of lower symmetry was looked for, except any that an order of spins or orbitals brings, so the crystal may be unstable against one.", "The hull is built from a list of measured and predicted phases of these elements, in the same method. Most of those were relaxed by a learned potential and then loosely by DFT, which in a few left the potential's cell as it was.", "In our tests the cohesive energies of 22 transition metals missed by 0.4 eV per atom on average, and a compound carries its elements' errors in proportion.", "The states at the Fermi level are averaged over about 0.1 eV.", "A label such as Co1 counts that element's sites, in the structure's order.", "The formation energy is relative to antiferromagnetic δ-Mn (lower in r²SCAN than its usual form) and ferromagnetic fcc Co (lower in r²SCAN than its usual form).", "r²SCAN puts the magnetic metals Cr, Fe and Co too low in energy beside many of their compounds, so one that has been made can seem unstable, most of all where that element is among its competing phases. In our tests, the formation energies of CoSb, Co₂P, Zr₂Co, HfCo₂, FeGe, FeSi and Cr₃Si lay about 0.1 to 0.2 eV per atom above measured ones, but those of Pt's alloys with Cr or Fe (CrPt₃, FePt, FePt₃ and Fe₃Pt) lay about as far below.", "r²SCAN can give a metal moments that are too large, or that the real one lacks, and can choose the wrong order.", "r²SCAN's large moments on Mn made several metals' volumes over 5% too large in our tests."], "caution": "Some of these results are doubtful; see the notes after them.", "structure": {"cell": {"a": 2.848, "b": 12.211, "c": 4.041}, "sites": [["Mn", "4c", 0, 0.0811, 0.25], ["Co", "4c", 0, 0.4108, 0.25], ["Co", "4c", 0, 0.7544, 0.25]], "relaxed_in": "r²SCAN", "before_relaxation": {"source": "a calculated one from the Alexandria database", "space_group": "Cmcm", "cell": {"a": 3.487, "b": 10.489, "c": 3.477}, "sites": [["Mn", "4c", 0, 0.0859, 0.25], ["Co", "4c", 0, 0.4187, 0.25], ["Co", "4c", 0, 0.7489, 0.25]]}}, "values": {"formation_energy_eV_per_atom": -0.135, "energy_above_hull_meV_per_atom": 16, "cohesive_energy_eV_per_atom": 4.36, "band_gap_eV": 0.0, "states_at_fermi_level_per_eV_per_atom": 0.44, "unenhanced_sommerfeld_coefficient_mJ_per_K2_per_mol_of_atoms": 1.04, "density_g_per_cm3": 8.17, "volume_Å3_per_atom": 11.71, "magnetic_order": "ferromagnetic", "kind_of_order_is_decided_in_this_method": true, "net_moment_μB_per_formula_unit": 7.04, "dimensions_of_bonding": 3, "is_polar": false, "nearest_neighbours_Å": {"Co–Co": 2.38, "Mn–Co": 2.47}, "neighbours": {"Mn": "10 Co at 2.47 to 2.85 Å and 4 Mn (2 at 2.83 and 2 at 2.85 Å)", "Co1": "6 Co (2 at 2.38, 2 at 2.85 and 2 at 2.86 Å) and 6 Mn (4 at 2.47 and 2 at 2.52 Å)", "Co2": "10 Co (6 at 2.38 to 2.47 and 4 at 2.85 to 2.86 Å) and 4 Mn (2 at 2.55 and 2 at 2.85 Å)"}, "lowest_mixture_of_other_formulas": [{"formula": "Mn2Co", "space_group": "I4/mmm", "share_of_atoms": 0.5, "formation_energy_eV_per_atom": -0.227, "structure_is_from": "our own calculations"}, {"formula": "Co", "share_of_atoms": 0.5}], "energy_above_that_mixture_meV_per_atom": -21}, "notes_on_the_results": {"notes": ["The crystal's relaxation moved far from the starting structure.", "The crystal lies 16 meV per atom above another structure of this formula, one from our own calculations in space group Cmmm. That structure has a formation energy of −0.151 eV per atom and 11.6 Å³ per atom, and is listed with 6 atoms in its primitive cell. On its own mesh of k-points, that structure's gap is zero in r²SCAN."]}, "run_times": {"relaxation_and_ground_state": ["The learned potential PET-OMat, first guess at the structure, which DFT may not use (6 atoms): 8 s on 4 vCPUs (Intel Xeon).", "r²SCAN single point, 19 runs (6 atoms, spin-polarised): from 14 s (160 k-points) to 50 s (672 k-points, light settings) on 4 vCPUs (Intel Xeon), summing to 11 min.", "r²SCAN single point, 26 runs (12 atoms, spin-polarised): from 10 s (375 k-points, light settings) to 32 s (378 k-points, light settings) on 16 vCPUs (Intel Xeon), summing to 7.5 min.", "r²SCAN relaxation, 5 runs (spin-polarised): from 10 s (6 atoms, 560 k-points, 4 steps) to 38 s (12 atoms, 594 k-points, 4 steps) on 16 vCPUs (Intel Xeon), summing to 2.2 min.", "r²SCAN relaxation, with its SCF unconverged (6 atoms, 560 k-points, spin-polarised, 7 steps): 6.0 min on 16 vCPUs (Intel Xeon).", "r²SCAN relaxation (6 atoms, 560 k-points, spin-polarised, 24 steps): 34 min on 16 vCPUs (Intel Xeon).", "r²SCAN single point with band energies (6 atoms, 1,296 k-points, bands at 491 k-points, spin-polarised): 29 s on 16 vCPUs (Intel Xeon).", "Together these used 14 vCPU-hours."]}}